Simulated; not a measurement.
{"formula": "C2H5CuO4P", "space_group": "P2_1/c", "property": "band gap", "method": {"name": "HSE06, without phonons or spin–orbit coupling", "program": "dft", "known_error": "In our tests on nine magnetic oxides of copper, HSE06's gap was always wider than the measured one, by 1.4 eV on average."}, "notes": ["Excitations within a partly filled d shell can absorb light far below this gap.", "Coordinates of k are in the reciprocal axes of the conventional cell.", "The remaining notes are on the crystal's structure and ground state.", "r²SCAN binds monovalent Cu in oxides too weakly against divalent Cu and the metal, by about 0.1 eV for each Cu atom in our test against measurement. So it makes Cu₂O unstable against CuO and Cu, though the real one is stable.", "r²SCAN+rVV10 can choose the wrong magnetic order, or give one to a crystal that really has none."], "caution": "The crystal's structure or ground state is in some doubt; see the notes after the results.", "values": {"band_gap_eV": 4.21, "gap_type": "indirect", "valence_top_at": "Γ", "conduction_bottom_at": "zone-boundary point k = (0, 0.5, 0.5)", "least_direct_gap_eV": 4.27, "least_direct_gap_at": "Γ", "sizes_of_the_largest_moments_within_atomic_spheres_μB": {"Cu": 0.78}}, "structure": {"cell": {"a": 9.681, "b": 7.545, "c": 7.178, "beta": 95.34}, "sites": [["Cu", "4e", 0.0453, 0.1882, 0.0658], ["H", "4e", 0.1902, 0.562, 0.6501], ["H", "4e", 0.2015, 0.072, 0.3183], ["H", "4e", 0.3537, 0.677, 0.3721], ["H", "4e", 0.4155, 0.1453, 0.6305], ["H", "4e", 0.4588, 0.521, 0.7066], ["C", "4e", 0.3343, 0.5703, 0.271], ["C", "4e", 0.4359, 0.0376, 0.7296], ["P", "4e", 0.1603, 0.5491, 0.1686], ["O", "4e", 0.0651, 0.5064, 0.3223], ["O", "4e", 0.1252, 0.7268, 0.0713], ["O", "4e", 0.1551, 0.1043, 0.5272], ["O", "4e", 0.2118, 0.0626, 0.1819]], "relaxed_in": "r²SCAN+rVV10", "starting_structure": "a measured one from the Crystallography Open Database"}, "ground_state": {"method": "r²SCAN+rVV10", "program": "dft", "energy_above_hull_meV_per_atom": 179, "band_gap_eV": 1.86, "magnetic_order": "antiferromagnetic", "kind_of_order_is_decided_in_this_method": false}, "notes_on_the_results": {"notes": ["The remaining notes are on the crystal's structure and ground state.", "The magnetic order is undecided, since the lowest states are too close to rank with confidence.", "The gap depends on the order: in r²SCAN+rVV10 and on the same k-points, another state, with a net moment of 0.5 μB per formula unit, has a gap that is 0.05 eV narrower."]}, "run_times": {"this_property": ["HSE06 single point with band energies (52 atoms, 18 k-points, bands at 8 k-points, spin-polarised): 2.5 min on 16 vCPUs (AMD EPYC)."]}}